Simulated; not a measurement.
{"property": "capture of carriers at a defect's level", "host": "α-quartz SiO₂", "formula": "SiO2", "space_group": "P3_221", "defect": "Ga on a site of Si next to an interstitial H", "symbol": "Ga_Si–H_i", "level": "(0/-1)", "series": ["Capture at the levels of Ga_Si–H_i in α-quartz SiO₂", "Capture at the (0/-1) level of Ga_Si in α-quartz SiO₂, alone and with a neighbouring defect", "Capture at the (0/-1) level of H_i in α-quartz SiO₂, alone and with a neighbouring defect"], "method": "Every value is calculated by DFT, and not measured, in our plane-wave PAW DFT code. Each is under its method's name: the screened hybrid HSE06; DD-r²SCAN, which is r²SCAN with a share of 1/ε∞ = 0.417 of unscreened exact exchange; the middle-range hybrid HISS; or plain r²SCAN, whose gap is too narrow. The cell has 144 sites, on r²SCAN's lattice, with one mean-value k-point and smooth cutoffs centred on 510 eV (HSE06 and HISS) and 540 eV (DD-r²SCAN and r²SCAN). Each charge's start came from a search of many sites, shapes and spins in r²SCAN and HSE06, on an earlier build. HSE06 relaxed those starts. To find two states that a downhill path joins, one charge's structure is then given the other charge and relaxed. Each method relaxed both states at those spins, and followed each along the line through the minima, with closed shells kept unpolarised. Lower electronic states were searched for at both minima's structures, and not at the other points. The points take a looser SCF tolerance than the default, which moved a test's energy by under 0.2 meV. Where the carrier leaves its orbital on the defect, the difference of the two curves is extended as a straight line. Levels have Kumagai and Oba's correction (Phys. Rev. B 89, 195205), and count from that method's own band edges. The ions beyond the cell are added, as a second vibration that a point charge displaces, to the relaxation energies, Huang–Rhys factors, light, barriers and cross-sections. Cross-sections follow Alkauskas, Yan and Van de Walle (Phys. Rev. B 90, 075202), on each method's anharmonic curves. All take HSE06's electron–phonon coupling with the bands within 26 meV of the edge, uncorrected for the cell's charge, and a point charge's Sommerfeld factor at HSE06's harmonic mean mass. That analysis is by our own code. There is no spin–orbit coupling, dispersion term, vibrational entropy or narrowing of the gap by vibrations.", "lab_check": {"result": "This kind missed most of the marks that were set before it was compared with measurements. Only its levels passed. The figures are HSE06's, mostly for Si, Ge and GaN, and no gate oxide or silicon nitride was checked.", "levels": "Passed in HSE06 and DD-r²SCAN, and missed in the other two. 55 of 57 were found, and missed by 0.13 eV on average (10% of the gap), and by up to 0.67. DD-r²SCAN's missed by 0.13, HISS's by 0.18 and r²SCAN's by 0.28. Differences within a host missed by 0.14 eV, which is 90% of their mean size, though those over 0.2 eV had the right sign in 93% of pairs. The only three in oxides (Ga₂O₃ and ZnO) were all about 0.4 eV too shallow (34 to 71% of their depth). HSE06's gaps of GaN and AlN are 8% too narrow, and the other hybrids' 5 to 16% too wide. Oxides' gaps may be further off.", "relaxation_energies": "Missed. 20 were too large by 0.17 eV on average (53% of the measured mean), as an offset and not a factor, and the other hybrids' were larger still. In GaN about 0.07 eV of that comes from how the measured ones are defined. Changes within a host were good to 28%, and those over 0.1 eV had the right sign in 96% of pairs. Ten phonon energies were 37% too low, largely as they leave out the ions beyond the cell.", "light": "Missed. All 16 energies were too low, by 0.45 eV on average (17%; DD-r²SCAN's missed by 12% and HISS's by 11%) and by up to 1.3 in ZnO, though changes over 0.2 eV within a host all had the right sign. Ten widths in GaN were within 11% on average, but their order was unreliable.", "cross_sections": "Missed badly. 30 of 44 got a value. The 16 that release under three times their relaxation energy were off by a median factor of 10, and by up to 10⁵. The other 14 were off by a median factor of about 6,000, and by up to 10¹⁰ or more, nearly all too low, as were all 7 at attractive centres.", "barriers": "Missed. The cross-sections' own had a value for only 11, which missed by 0.02 eV on average, or as much as their size. Of the 16 classical barriers on the curves, 8 were under 0.1 eV, and the rest were 0.12 to 2.3 eV. So a high barrier or a small cross-section here doesn't show that the real capture is slow."}, "known_error": "A random sample, of 69 levels of 25 defects, was repeated in HSE06 in a cell about twice as large, at one k-point. In gaps over 2 eV the levels moved by 0.3% of the gap on average, the relaxation energies by 1.5% of their mean and the barriers by 5% of theirs. In narrower gaps those were 1.3%, 7% and 27%, the last mostly in a few cases. Cross-sections typically moved under twofold, but at worst by over 10⁵ (in Ge). By the later, fuller set of those repeats, about one in nine distances between the minima, and one in seven Huang–Rhys factors, moved by 10% or more. Searching 26 crossings in all coordinates changed their barriers by about 20% of their mean, and lowered 5 by over 0.1 eV. In a small cell, VASP's HSE06 repeated 172 sums of the two relaxation energies to 0.3% of their mean in the wider gaps, and to 0.5% in the narrower. In one more it ended in another electronic state, and was 55% higher. A barrier that rests on an extended curve is rough. Searching 61 defects again, with three times the random moves, found a lower state at 7 of their 183 stable charges (4%).", "definitions": "Q is the mass-weighted distance along the straight line from the higher charge's minimum (x = 0) to the lower's (x = 1). A charge's relaxation energy is its energy at the other's structure above its own minimum. Its phonon energy is from the cell's curvature along Q about that minimum, and its Huang–Rhys factor counts the phonons in its relaxation. A barrier on the curves is the least classical energy at which the two states meet, with the carrier at its band's edge. Tunnelling or a crossing off the line can make a real activation energy far lower, and a repulsive centre's field adds to it. Marcus's is (released − λ)²/4λ, for the mean relaxation energy λ, where the two are within twofold. A capture is inverted if it releases more than the final charge's relaxation energy. Light's energies are vertical ones, between the level and that band's edge. They're given where they lie in the gap and both charges keep the carrier on the defect, and don't show that it glows. A width is at half height, for a Gaussian. It takes one vibration along the line for all those in the cell, and so is narrower than they would give wherever soft and stiff ones both take part. A cross-section is for direct capture by many phonons alone, into one final structure, and is the coefficient over √(3kT/m), with the density-of-states mass. It leaves out capture through excited or hydrogen-like states, other vibrations, Auger capture and light, so a real one can be far larger. The carrier is taken to be in its band, though many oxides trap holes by themselves. A host's atom between the sites, with an empty site beside it, has sometimes just swung aside by about 1 Å, with its bonds whole. A small v is a vacancy.", "notes_with_values_in_HSE06_unless_they_name_another_method": ["Some of these results are doubtful; see the notes after them."], "band_gap_eV": {"HSE06": 7.82, "DD-r²SCAN": 10.58, "HISS": 8.97, "r²SCAN": 6.61}, "level_above_valence_band_eV": {"HSE06": 7.31, "DD-r²SCAN": 9.14, "HISS": 8.18, "r²SCAN": 6.31}, "distance_between_the_minima_u½Å": {"HSE06": 8.75, "DD-r²SCAN": 8.82, "HISS": 8.99, "r²SCAN": 8.59}, "longest_move_of_an_atom_Å": {"HSE06": 0.87, "DD-r²SCAN": 0.87, "HISS": 0.88, "r²SCAN": 0.86}, "part_of_each_relaxation_energy_from_ions_beyond_the_cell_eV": 0.33, "states": [{"charge": 0, "net_spin_μB": 0, "structure_in_HSE06": "One Ga lies on a 4-fold site of Si, with 4 O at 1.76 to 2.00 Å. One H lies between the sites, with 1 O at 0.97 Å. Those two atoms are 2.47 Å apart.", "relaxation_energy_eV": {"HSE06": 2.76, "DD-r²SCAN": 3.03, "HISS": 3.0, "r²SCAN": 2.66}, "phonon_energy_meV": {"HSE06": 33, "DD-r²SCAN": 34, "HISS": 35, "r²SCAN": 33}, "Huang_Rhys_factor": {"HSE06": 75.0, "DD-r²SCAN": 81.0, "HISS": 80.0, "r²SCAN": 73.0}}, {"charge": -1, "net_spin_μB": 1, "structure_in_HSE06": "One Ga lies between the sites, with 3 O at 1.82 to 1.93 Å. One H lies between the sites, with 1 O at 0.98 Å. Those two atoms are 2.52 Å apart.", "relaxation_is_a_rough_one_from_an_extended_curve_in": "HSE06, DD-r²SCAN, HISS and r²SCAN", "relaxation_energy_eV": {"HSE06": 2.81, "DD-r²SCAN": 2.91, "HISS": 3.37, "r²SCAN": 2.49}, "phonon_energy_meV": {"HSE06": 32, "DD-r²SCAN": 33, "HISS": 33, "r²SCAN": 31}, "Huang_Rhys_factor": {"HSE06": 81.0, "DD-r²SCAN": 81.0, "HISS": 95.0, "r²SCAN": 72.0}}], "electron_capture": {"reaction": "Ga_Si–H_i(0) + e⁻ → Ga_Si–H_i(-1)", "centre": "neutral", "energy_released_eV": {"HSE06": 0.51, "DD-r²SCAN": 1.44, "HISS": 0.79, "r²SCAN": 0.3}, "barrier_rests_on_an_extended_curve_in": "HSE06, DD-r²SCAN, HISS and r²SCAN", "Marcus's_barrier_eV": {"HSE06": 0.46, "DD-r²SCAN": 0.2, "HISS": 0.45, "r²SCAN": 0.5}, "absorbed_light_that_frees_the_carrier_eV": {"HSE06": 3.28, "DD-r²SCAN": 4.47, "HISS": 3.8, "r²SCAN": 2.96}, "direct_multiphonon_cross_section_at_300_K_cm²": {"HSE06": "under 1e-24", "DD-r²SCAN": 1.2e-22, "HISS": "under 1e-24", "r²SCAN": "under 1e-24"}, "in_HSE06": {"coupling_eV_per_u½Å": 0.075, "coupling_taken_at": "Ga_Si–H_i(-1)", "Sommerfeld_factor_at_300_K": 1.0}}, "hole_capture": {"reaction": "Ga_Si–H_i(-1) + h⁺ → Ga_Si–H_i(0)", "centre": "attractive", "energy_released_eV": {"HSE06": 7.31, "DD-r²SCAN": 9.14, "HISS": 8.18, "r²SCAN": 6.31}, "barrier_on_the_curves_eV": {"HSE06": "over 2.5", "DD-r²SCAN": "over 2.5", "HISS": "over 2.5", "r²SCAN": "over 2.5"}, "Marcus's_barrier_eV": {"HSE06": 1.83, "DD-r²SCAN": "over 2.5", "HISS": 1.96, "r²SCAN": 1.35}, "emitted_light_eV": {"HSE06": 4.54, "DD-r²SCAN": 6.11, "HISS": 5.17, "r²SCAN": 3.64}, "its_width_at_0_K_eV": {"HSE06": 0.59, "DD-r²SCAN": 0.61, "HISS": 0.6, "r²SCAN": 0.59}, "doubts_on_the_cross_section": "An attractive centre often captures much faster through its hydrogen-like states.", "direct_multiphonon_cross_section_at_300_K_cm²": {"HSE06": "under 1e-24", "DD-r²SCAN": "under 1e-24", "HISS": "under 1e-24", "r²SCAN": "under 1e-24"}, "in_HSE06": {"coupling_eV_per_u½Å": 0.0059, "coupling_taken_at": "Ga_Si–H_i(-1)", "Sommerfeld_factor_at_300_K": 63.0}}, "agreement_between_methods": {"the_level_lies": {"in the gap's upper half": "HSE06, DD-r²SCAN, HISS and r²SCAN"}, "the_lower_barrier_on_the_curves_is": {"the electron's": "HSE06, DD-r²SCAN, HISS and r²SCAN"}, "the_electron's_capture_is": {"not inverted": "HSE06, DD-r²SCAN, HISS and r²SCAN"}, "the_hole's_capture_is": {"inverted": "HSE06, DD-r²SCAN, HISS and r²SCAN"}, "range_of_λ_among_the_hybrids_as_percent_of_its_mean": 13}, "atoms_in_HSE06": {"orbital_that_takes_the_carrier": "By Löwdin's projections at x = 0.5 and one k-point, which can make like atoms differ, it has 48% on Ga1 (mostly s), 7% on O4 (mostly p), 6% on O3 (mostly p) and 5% on O2 (mostly p), and 7% on the half of the atoms that is furthest from the defect.", "bonds_and_near_distances_that_change_most_Å_from_0_to_-1": ["O1–Ga1 2.000 → 2.929", "O4–Ga1 1.778 → 1.928", "Si1–O1 1.674 → 1.585", "O3–Ga1 1.765 → 1.841", "O2–Ga1 1.759 → 1.819", "Si1–O5 1.589 → 1.622"], "columns": "atom | place at x = 0, in Å from the defect's middle | move to x = 1, in Å | moments at x = 0 and 1, in μB | Bader charges likewise", "nearest_atoms": ["Ga1 | 0.51 0.99 0.54 | 0.10 0.72 0.47 | 0.00 0.52 | 2.06 1.42", "H1 | -0.51 -0.99 -0.54 | 0.40 0.51 0.54 | 0.00 0.00 | 0.66 0.67", "O1 | 0.32 -0.53 -0.75 | -0.04 0.04 -0.14 | 0.00 0.00 | -1.44 -1.51", "O2 | -0.06 2.43 -0.31 | 0.25 -0.08 -0.34 | 0.00 0.07 | -1.53 -1.54", "O3 | 2.23 1.03 0.92 | 0.05 -0.06 -0.04 | 0.00 0.07 | -1.52 -1.53", "O4 | -0.54 0.24 1.76 | 0.02 -0.02 -0.29 | 0.00 0.08 | -1.53 -1.54", "Si1 | 1.46 -1.55 -1.42 | -0.09 0.03 0.01 | 0.00 0.00 | 3.34 3.34", "O5 | 2.31 -0.76 -2.50 | -0.04 -0.09 -0.07 | 0.00 0.00 | -1.67 -1.67"]}, "curves_in_HSE06": {"columns": "x | Q in u½Å | the cell's energy in eV above its own minimum, of Ga_Si–H_i(0) | of Ga_Si–H_i(-1). Brackets mark a point that the curve leaves out, as one charge's electrons are changing their state there or before it, and a dash one that wasn't obtained.", "points": ["-0.42 | -3.70 | 2.643 | (3.155)", "-0.32 | -2.83 | 1.429 | (2.170)", "-0.22 | -1.95 | 0.624 | (1.498)", "-0.13 | -1.13 | 0.195 | (1.135)", "0.00 | 0.00 | 0.000 | (0.982)", "0.12 | 1.09 | 0.142 | (1.125)", "0.25 | 2.19 | 0.478 | (1.394)", "0.38 | 3.28 | 0.864 | (1.550)", "0.50 | 4.37 | 1.189 | 1.409", "0.62 | 5.47 | 1.421 | 1.015", "0.75 | 6.56 | 1.625 | 0.535", "0.88 | 7.65 | 1.924 | 0.149", "1.00 | 8.75 | 2.432 | 0.000", "1.12 | 9.83 | 3.190 | 0.155", "1.24 | 10.88 | 4.153 | 0.589", "1.38 | 12.08 | 5.464 | 1.365", "1.54 | 13.49 | 7.163 | 2.538"]}, "host_crystal": {"primitive_cell_Å": ["4.9192 0.0000 0.0000", "-2.4596 4.2602 0.0000", "0.0000 0.0000 5.4160"], "supercell_matrix": [[-2, 1, 0], [-2, -3, 0], [2, 1, 2]], "nearest_image_Å": 13, "means_over_directions_in_r²SCAN": {"optical_permittivity": 2.4, "static_permittivity": 4.5, "mean_longitudinal_optical_phonon_meV": 124}, "masses_of_one_band_and_valley_in_HSE06": {"electron": {"density_of_states": 0.49, "harmonic_mean": 0.49}, "hole": {"density_of_states": 4.2, "harmonic_mean": 3.0}}}, "notes_on_the_results": {"notes_with_values_in_HSE06_unless_they_name_another_method": ["In Ga_Si–H_i(-1), Ga has left its site.", "Ga_Si–H_i(-1) is never the lowest charge (a negative U), by at least 0.78 eV: 0 and -2 are equal at 6.54 eV from the valence band's edge.", "In HSE06, DD-r²SCAN, HISS and r²SCAN an atom moves by over 0.6 Å, so one straight vibration describes the change only roughly.", "A level that involves a strongly relaxed state can depend on the cell. "]}, "run_times": ["HSE06 relaxation and search for lower electronic states in our DFT code, 3 runs (145 atoms): 20 to 32 s each on one H100.", "HSE06 in our DFT code: both charges' relaxations, the points of both curves, and the searches for lower electronic states (145 atoms): 144 s on one H100.", "HSE06 relaxation of the perfect supercell, and band edges in the primitive cell, in our DFT code (144 atoms): 15 s on one H200.", "HSE06 electron–phonon couplings with the band edges in our DFT code (145 atoms): 79 s on one H100.", "DD-r²SCAN in our DFT code: both charges' relaxations, the points of both curves, and the searches for lower electronic states (145 atoms): 209 s on one H100.", "DD-r²SCAN relaxation of the perfect supercell, and band edges in the primitive cell, in our DFT code (144 atoms): 14 s on one H200.", "HISS in our DFT code: both charges' relaxations, the points of both curves, and the searches for lower electronic states (145 atoms): 333 s on one H100.", "HISS relaxation of the perfect supercell, and band edges in the primitive cell, in our DFT code (144 atoms): 24 s on one H200.", "r²SCAN in our DFT code: both charges' relaxations, the points of both curves, and the searches for lower electronic states (145 atoms): 1,531 s on 32 vCPUs (Intel Xeon).", "r²SCAN relaxation of the perfect supercell, and band edges in the primitive cell, in our DFT code (144 atoms): 10 s on 32 vCPUs (AMD EPYC)."]}